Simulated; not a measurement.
{"formula": "MnGe2O6", "space_group": "C2/c", "property": "band gap and magnetic moments under pressure", "method": {"name": "r²SCAN+U (U = 1.7 eV on Mn), from cells of slightly less and more volume with the shape and atoms relaxed, at 0 K", "program": "dft", "known_error": "In our tests of r²SCAN on nine mostly stiff crystals without moments, the gap's dE/d ln V was on average 1.0 eV from the measured one and its dE/dP 7 meV per GPa, though a soft crystal's error per GPa can be many times that, and those tests say nothing of a magnet's slopes."}, "notes": ["The remaining notes are on the crystal's structure and ground state.", "In our tests on oxides, the gap in r²SCAN with a U missed measured ones by 0.5 eV on average, and was about as often too wide as too narrow.", "r²SCAN+U can choose the wrong magnetic order, or give one to a crystal that really has none."], "caution": "The crystal's structure or ground state is in some doubt; see the notes after the results.", "values": {"gap_slope_with_pressure_meV_per_GPa": 35.8, "gap_slope_with_log_volume_eV": -4.03, "least_direct_gap_slope_with_log_volume_eV": -3.81, "log_moment_slope_with_log_volume": 0.28, "hydrostatic_bulk_modulus_GPa": 113}, "structure": {"cell": {"a": 9.773, "b": 8.612, "c": 5.468, "beta": 110.9}, "sites": [["Mn", "4e", 0, 0.0864, 0.25], ["Ge", "8f", 0.2022, 0.4066, 0.2599], ["O", "8f", 0.1022, 0.0793, 0.6276], ["O", "8f", 0.1331, 0.4743, 0.9418], ["O", "8f", 0.1465, 0.2139, 0.2416]], "relaxed_in": "r²SCAN+U (U = 1.7 eV on Mn)", "starting_structure": "a calculated one from the Alexandria database"}, "ground_state": {"method": "r²SCAN+U", "program": "dft", "energy_above_hull_meV_per_atom": 122, "band_gap_eV": 2.06, "magnetic_order": "antiferromagnetic"}, "notes_on_the_results": {"notes": ["With 2% less and more volume (steps of 0.02 in ln V), and the shape and atoms relaxed, in the same magnetic order, the pressure changes by +2.34 and −2.17 GPa, which is a bulk modulus of 113 GPa. Each 1% of volume changes a by 0.28%, b by 0.39% and c by 0.31%, and the angles too.", "The r²SCAN+U gap changes by +81 meV when squeezed and by −80 meV when stretched, so dE/d ln V is −4.03 eV and dE/dP is 35.8 meV per GPa.", "The least direct gap changes by +77 meV when squeezed and by −76 meV when stretched, so its dE/d ln V is −3.81 eV and its dE/dP is 33.8 meV per GPa.", "The integral of the spin density's size, which is 0.37 μB per atom, changes by −0.53% when squeezed and by +0.60% when stretched, so d ln m/d ln V is 0.28.", "The remaining notes are on the crystal's structure and ground state.", "Another structure of this formula, one from Alexandria in space group P4_2/mnm, lies 122 meV per atom below the crystal.", "In rougher runs, whose k-points may differ, another magnetic order lies only 1.2 meV per Mn above the one that is given, and has a gap in r²SCAN+U that is about 0.3 eV narrower."]}, "run_times": {"this_property": ["r²SCAN+U relaxation in a fixed cell, 9 runs (36 atoms, 96 k-points, spin-polarised): from 57 s (6 steps) to 2.5 min (5 steps) on 16 vCPUs, summing to 16 min.", "r²SCAN+U single point with band energies, 3 runs (36 atoms, 96 k-points, spin-polarised): from 72 s to 3.0 min (both of those: bands at 56 k-points) on 16 vCPUs, summing to 5.8 min.", "Together these used 5.8 vCPU-hours."]}}